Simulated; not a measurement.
{"formula": "RbAgPuCl5", "space_group": "C2/c", "property": "magnetic ordering temperature, exchange couplings and magnons", "method": {"name": "r²SCAN+U (U = 1 eV on Pu) fit to collinear orders' energies, with a classical Monte Carlo", "program": "The DFT code and UppASD 6.0.2", "known_error": "Our tests had too few crystals with such spins to give its error."}, "notes": ["These values belong to the calculated collinear order, which may well not be the real one, and another order would have others.", "The couplings are from the energies of collinear orders, with the relaxed crystal held. 14 runs were made, in cells of up to 32 atoms. The k-meshes have 12 to 27 points.", "The Curie–Weiss temperature is much rougher than an ordering temperature, and can have the wrong sign where couplings compete.", "With the same couplings, quantum spins S would have mean-field and Curie–Weiss temperatures (S + 1)/S times as large as these classical ones.", "With a U the couplings and magnons may still be too strong. Classical spins order too low, which can hide that in the temperature.", "The remaining notes are on the crystal's structure and ground state.", "With spin–orbit coupling a gap in r²SCAN+U is usually too narrow, so it needn't be nearer the real one than the gap without.", "r²SCAN+U can choose the wrong magnetic order, or give one to a crystal that really has none."], "caution": "Some of these results are doubtful; see the notes after them.", "values": {"curie_temperature_K": null}, "structure": {"cell": {"a": 8.907, "b": 12.368, "c": 10.256, "beta": 111.14}, "sites": [["Rb", "4e", 0, 0.3499, 0.25], ["Ag", "4e", 0, 0.6862, 0.25], ["Pu", "4a", 0, 0, 0], ["Cl", "4e", 0, 0.0828, 0.25], ["Cl", "8f", 0.1132, 0.1999, 0.5973], ["Cl", "8f", 0.1899, 0.4387, 0.9447]], "relaxed_in": "r²SCAN+U (U = 1 eV on Pu)", "starting_structure": "a calculated one from the Alexandria database"}, "ground_state": {"method": "r²SCAN+U", "program": "dft", "energy_above_hull_meV_per_atom": 45, "magnetic_order": "ferromagnetic", "kind_of_order_is_decided_in_this_method": false}, "notes_on_the_results": {"notes": ["Because of the f moments of Pu, none of the figures below is given as a value.", "They are fitted to E = −Σ J e·e over pairs of unit vectors, so a positive J favours parallel spins. There are 6 couplings, out to 8.9 Å, which take in those of longer bonds. Of the couplings, 3 are too small to tell from none, and taken as none. The fit misses the energies by 0.01 meV per spin, where those energies span 2.3 meV per spin. The spins are Pu 5.0 μB, by the orders' net moments. Spin–orbit coupling is left out, and the functional describes the f moments of Pu badly, so what follows may be far from the truth.", "The chief couplings in meV, each with the first atom's number of such neighbours: Pu–Pu +1.10 (2 at 5.13 Å), +0.02 (2 at 7.62 Å), +0.01 (2 at 8.53 Å).", "All of one atom's couplings add up to: Pu +2.26 meV.", "In the model this order is stable against every small turn, so no spiral, canting or other order lies lower.", "In a classical Monte Carlo (UppASD) it orders at 2.0 K, against 8.7 K in mean field. In one direction its order has next to no stiffness, since its layers or chains are hardly coupled or since couplings cancel, and a lone layer or chain of such spins never quite orders. So the Monte Carlo's figure is only an estimate: the temperature at which the order spreads across the finite sample that was simulated, or across one of its layers. Whether and where the real crystal orders would depend on its anisotropy and on quantum fluctuations, which are left out. The Curie–Weiss temperature is +8.7 K for these classical spins.", "Magnons, by UppASD's linear spin-wave theory without anisotropy: their band is 1.8 meV wide, and the stiffness D of ħω = Dq² is 1.1 meV Å², the geometric mean of three principal values that run from 0.26 to 12. That is an exchange stiffness A of 0.01 pJ/m.", "The remaining notes are on the crystal's structure and ground state.", "The ground state's moments on plutonium are the spins alone, without the orbital moments that spin–orbit coupling brings. The real moments on plutonium, and their order, may be quite different, or they may vanish.", "The magnetic order is undecided, since the lowest states are too close to rank with confidence."]}, "run_times": {"this_property": ["r²SCAN+U single point, 13 runs (spin-polarised): from 41 s (16 atoms, 3×3×3 k-mesh) to 2.2 min (32 atoms, 12 k-points) on 16 vCPUs (Intel Xeon), summing to 18 min.", "r²SCAN+U single point (16 atoms, 3×3×3 k-mesh, spin-polarised): 3.1 min on 4 vCPUs (Intel Xeon).", "UppASD, classical Heisenberg Monte Carlo temperature scan with the model's ground state and spin waves (2 spins and 6 couplings per cell, supercells of some thousands of spins): 13 s on 16 vCPUs (Intel Xeon).", "Together these used 5.0 vCPU-hours."]}}